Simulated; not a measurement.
{"formula": "(NH4)2VO(P2O7)", "space_group": "P4bm", "property": "magnetic ordering temperature, exchange couplings and magnons", "method": {"name": "r²SCAN+U+rVV10 (U = 1 eV on V) fit to collinear orders' energies, with a classical Monte Carlo", "program": "The DFT code and UppASD 6.0.2", "known_error": "On oxides and fluorides with a U it was mostly too low, and came within a quarter of the measured ordering temperature for 7 of 9 in our first test but only 1 of 11 in a second, where it gave 0.1 to 2 times the measured one, and it was far too high for a ferromagnetic iodide."}, "notes": ["These values belong to the calculated collinear order, which may well not be the real one, and another order would have others.", "The couplings are from the energies of collinear orders, with the relaxed crystal held. 13 runs were made, in cells of up to 84 atoms. The k-meshes have 12 to 24 points.", "The magnons are from linear spin-wave theory without anisotropy.", "The Curie–Weiss temperature is much rougher than an ordering temperature, and can have the wrong sign where couplings compete.", "A coupling's neighbours are the number of such pairs that an atom of its first site has, on average.", "With the same couplings, quantum spins S would have mean-field and Curie–Weiss temperatures (S + 1)/S times as large as these classical ones.", "With a U the couplings and magnons may still be too strong. Classical spins order too low, which can hide that in the temperature.", "The remaining notes are on the crystal's structure and ground state.", "r²SCAN+U+rVV10 can choose the wrong magnetic order, or give one to a crystal that really has none.", "A U can give moments to a compound with one d electron that really has none, as it does the metal SrVO₃, and VO₂, whose ions really pair."], "caution": "Some of these results are doubtful; see the notes after them.", "structure": {"cell": {"a": 8.354, "c": 5.569}, "sites": [["N", "4c", 0.1687, 0.6687, 0], ["H", "4c", 0.1841, 0.6841, 0.1796], ["H", "4c", 0.2457, 0.7457, -0.0909], ["H", "8d", 0.0524, 0.6911, 0.9506], ["V", "2a", 0, 0, 0.4861], ["P", "4c", 0.3714, 0.8714, 0.4971], ["O", "2a", 0, 0, 0.7709], ["O", "2b", 0.5, 0, 0.3991], ["O", "4c", 0.3715, 0.8715, 0.7668], ["O", "8d", 0.076, 0.214, 0.3834]], "relaxed_in": "r²SCAN+U+rVV10 (U = 1 eV on V)", "starting_structure": "a calculated one from the Materials Project"}, "values": {"neel_temperature_K": 1.1, "mean_field_temperature_K": 2.6, "curie_weiss_temperature_K": -3.2, "model_keeps_the_order": true, "magnon_bandwidth_meV": 1.3, "fastest_magnon_speed_km_per_s": 0.85, "slowest_magnon_speed_km_per_s": 0.06, "mean_spins_with_what_they_induce_μB": {"V": 1.0}, "chief_couplings": [{"pair": "V–V", "distance_Å": 5.91, "neighbours": 4, "spins": "opposed", "J_meV": -0.19}, {"pair": "V–V", "distance_Å": 8.12, "neighbours": 8, "spins": "opposed", "J_meV": 0.0}, {"pair": "V–V", "distance_Å": 8.35, "neighbours": 4, "spins": "parallel", "J_meV": -0.02}]}, "ground_state": {"method": "r²SCAN+U+rVV10", "program": "dft", "energy_above_hull_meV_per_atom": 14, "magnetic_order": "antiferromagnetic"}, "notes_on_the_results": {"notes": ["They are fitted to E = −Σ J e·e over pairs of unit vectors, so a positive J favours parallel spins. There are 4 couplings, out to 8.4 Å, which take in those of longer bonds. Of the couplings, 1 is too small to tell from none, and taken as none. The fit misses the energies by 0.00 meV per spin, where those energies span 0.75 meV per spin.", "All of one atom's couplings add up to: V +0.67 meV. In such a sum each counts as positive where it favours this order. In the model, parallel spins lie 0.75 meV per spin above this order, with the structure held.", "In the model this order is stable against every small turn, so no spiral, canting or other order lies lower.", "In one direction its order has next to no stiffness, since its layers or chains are hardly coupled or since couplings cancel, and a lone layer or chain of such spins never quite orders. So the Monte Carlo's figure is only an estimate: the temperature at which the order spreads across the finite sample that was simulated, or across one of its layers. Whether and where the real crystal orders would depend on its anisotropy and on quantum fluctuations, which are left out."]}, "run_times": {"this_property": ["r²SCAN+U+rVV10 single point, 13 runs (spin-polarised): from 13 s (42 atoms, 24 k-points) to 37 s (84 atoms, 16 k-points) on 16 vCPUs (AMD EPYC), summing to 5.6 min.", "UppASD, classical Heisenberg Monte Carlo temperature scan with the model's ground state and spin waves (2 spins and 16 couplings per cell, supercells of some thousands of spins): 28 s on 16 vCPUs (AMD EPYC).", "Together these used 97 vCPU-minutes."]}}